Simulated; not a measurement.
{"material": "amorphous Ni₆₁Au₂₂P₁₇", "nominal_atomic_percent": {"Au": 22.0, "Ni": 61.0, "P": 17.0}, "how_its_cells_were_made": "The learned potential PET-MAD-S 1.6 cooled 6 melts of about 100 atoms (starting temperature 1700 to 2000 K) at 19 to 22 K/ps, with its pressure corrected to DFT's, to 45% of their starting temperature, and then to 300 K in a few ps. VASP, in r²SCAN at one k-point, without spin, then relaxed each glass's atoms and volume at 0 K. So fast a quench leaves more disorder than a real glass has, and the composition may really crystallise or unmix.", "caution": "Some of these results are doubtful; see the notes after them.", "cell": "Number 3 of 6. One cell's values scatter about the glass's.", "atoms_in_the_cell": {"Au": 21, "Ni": 60, "P": 17}, "structure": {"method": "A learned potential's quench, relaxed in r²SCAN by VASP.", "cubic_cell_side_angstrom": 10.702, "positions_angstrom": {"Au": [[7.67, 9.99, 3.44], [8.03, 10.01, 0.82], [0.95, 2.24, 2.57], [3.29, 1.11, 9.53], [5.51, 1.56, 8.03], [5.73, 0.72, 1.52], [3.29, 3.06, 1.01], [1.19, 8.15, 0.09], [3.17, 10.06, 0.94], [4.98, 9.19, 2.97], [3.55, 1.06, 3.07], [10.54, 9.82, 2.07], [5.57, 9.91, 9.91], [9.41, 3.75, 3.29], [9.66, 2.27, 9.67], [3.47, 7.41, 1.5], [2.0, 5.75, 9.51], [0.9, 0.69, 0.09], [2.04, 9.49, 3.78], [3.64, 8.0, 9.41], [6.18, 7.62, 0.78]], "Ni": [[2.8, 8.05, 6.86], [4.17, 10.04, 7.79], [8.16, 6.38, 4.18], [3.34, 7.16, 4.18], [7.59, 1.88, 3.32], [8.11, 6.1, 1.76], [8.63, 0.02, 5.81], [1.86, 1.62, 7.37], [1.08, 7.45, 5.24], [4.74, 4.98, 4.9], [9.27, 7.84, 0.57], [10.15, 7.21, 8.98], [3.4, 3.11, 6.13], [9.0, 3.99, 0.75], [0.46, 5.69, 7.2], [5.83, 7.11, 4.16], [7.33, 1.33, 10.03], [6.74, 5.98, 6.29], [1.87, 1.29, 4.97], [4.39, 0.86, 5.62], [9.25, 1.56, 1.54], [2.65, 5.54, 6.03], [10.57, 5.82, 4.06], [9.74, 8.68, 4.34], [1.44, 3.05, 9.57], [7.78, 8.54, 9.39], [9.46, 7.09, 6.16], [5.62, 7.95, 7.65], [1.15, 7.3, 2.64], [10.42, 3.22, 7.36], [5.63, 3.92, 7.05], [6.55, 4.68, 0.68], [6.7, 6.28, 9.3], [6.65, 1.81, 5.65], [0.57, 9.91, 5.98], [10.42, 0.56, 7.93], [4.66, 9.04, 5.53], [9.99, 0.78, 3.94], [8.65, 5.52, 7.93], [10.12, 9.62, 9.77], [10.33, 4.75, 9.45], [5.43, 2.71, 10.44], [9.32, 4.8, 5.72], [7.37, 8.43, 5.58], [4.38, 5.34, 2.5], [9.32, 9.08, 7.44], [6.85, 10.03, 7.55], [8.93, 2.47, 5.4], [4.3, 5.89, 8.0], [0.97, 3.77, 5.2], [8.15, 1.71, 7.61], [10.58, 5.94, 0.98], [4.25, 5.42, 0.03], [3.6, 3.52, 8.59], [5.61, 3.27, 2.61], [7.02, 4.03, 4.62], [2.05, 5.19, 1.68], [3.01, 3.54, 3.71], [1.62, 9.71, 8.38], [7.43, 3.7, 9.03]], "P": [[10.67, 1.42, 5.96], [5.43, 4.49, 9.24], [4.57, 6.86, 6.04], [7.31, 2.63, 1.19], [5.01, 2.8, 4.66], [2.0, 5.46, 3.88], [1.78, 3.95, 7.4], [8.62, 5.89, 10.3], [7.75, 7.49, 7.52], [2.72, 10.32, 6.29], [9.65, 7.27, 2.72], [7.78, 3.78, 6.81], [0.55, 3.89, 0.69], [0.58, 8.0, 7.29], [6.35, 10.4, 5.47], [6.48, 5.4, 2.97], [8.52, 10.63, 8.84]]}}, "density": {"method": "The volume that VASP's r²SCAN gave after the learned potential's quench.", "known_error": "Against 31 measured amorphous metals it was 3% high on average, and its root-mean-square error in a change was 9%.", "g_per_cm3": 11.1}, "resistivity": {"method": "Calculated by the Kubo–Greenwood formula, in r²SCAN without spin, by our plane-wave PAW DFT code, at 500 eV on a shifted 3×3×3 mesh. The formula's delta function is broadened to a half-width of 0.1 eV at 1/e of its height. The conductivity is averaged over the axes. The structure is VASP's relaxed one, with no thermal motion, so the temperature enters only by the Fermi function. Spin–orbit coupling, localisation beyond the cell, and a real sample's impurities, voids and surfaces are left out.", "known_error": "It narrowly missed our bar on 93 measured amorphous metals with under 40% of Mn, Fe and Co. It was about 10% low on average, and the root-mean-square error of the logarithm was 26% (32% among films), against 53% for one constant. By a split made afterwards, the 71 that are based on transition metals give 21% against 28%, with 83% of clearly different pairs in the right order, where our bar is 85%. All ten that measure over 300 µΩ cm came out at 0.4 to 0.7 of that. Only one of the 93 held nitrogen, and none was a boride or phosphide of an early transition metal.", "cautions": ["Some of these results are doubtful; see the notes after them."], "at_300_k_microohm_cm": 106.0, "at_other_broadenings_microohm_cm": {"0.05 eV": 105.0, "0.2 eV": 115.0, "0.4 eV": 133.0}, "notes_on_the_results": {"cautions": ["In this cell, the program found no broadening at which the conductivity is level at 300 K.", "Among the checked alloys that were calculated at 100 to 200 µΩ cm, one constant did as well as this method (22%), so a small difference from another such alloy may not be real."]}}, "density_of_states": {"method": "Our sums over the same levels, in r²SCAN without spin, by our plane-wave PAW DFT code, each broadened by exp(−x²/s²) with s = 0.15 eV, and counting both spins.", "known_error": "It wasn't checked against measurements. A measured Sommerfeld coefficient is larger than the bare one, by the electrons' coupling to vibrations and spins.", "at_the_fermi_level_per_ev_and_atom": 0.65}, "notes_on_the_results": {"caution": ["Some or all of this alloy's cells have partly unmixed, into domains about as wide as a cell. So the values can depend on the cell's size, and needn't be a uniform glass's."]}, "run_times": ["r²SCAN ground state and Kubo–Greenwood sums in our DFT code (98 atoms): 244 s on 16 vCPUs (AMD EPYC)."]}